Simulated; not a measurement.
{"formula": "La6Mg23S", "space_group": "Fm-3m", "property": "relaxed structure and formation energy", "method": {"name": "r²SCAN", "program": "dft", "known_error": "On alloys and other crystals with few anions or none in our tests, it missed measured formation enthalpies by 0.05 eV per atom and volumes by 1.5% on average. Its competing phases and elements may have used any of our builds. Put on one zero, their energies agreed within 0.13 meV per atom in nine of ten, but about one magnetic run in fifty ended in another state."}, "notes": ["A learned potential took the relaxation's first steps, and DFT finished it. No distortion of lower symmetry was looked for, except any that an order of spins or orbitals brings, so the crystal may be unstable against one.", "The hull is built from a list of measured and predicted phases of these elements, in the same method. Most of those were relaxed by a learned potential and then loosely by DFT, which in a few left the potential's cell as it was.", "The states at the Fermi level are averaged over about 0.1 eV.", "A label such as Mg1 counts that element's sites, in the structure's order.", "Our list of phases has no other structure of this formula, so none was compared."], "values": {"formation_energy_eV_per_atom": -0.288, "energy_above_hull_meV_per_atom": 0, "cohesive_energy_eV_per_atom": 2.48, "band_gap_eV": 0.0, "states_at_fermi_level_per_eV_per_atom": 0.72, "unenhanced_sommerfeld_coefficient_mJ_per_K2_per_mol_of_atoms": 1.7, "density_g_per_cm3": 3.04, "volume_Å3_per_atom": 25.9, "magnetic_order": "none", "dimensions_of_bonding": 3, "is_polar": false, "nearest_neighbours_Å": {"La–S": 2.94, "Mg–Mg": 2.98}, "neighbours": {"La": "1 S at 2.94 Å and 12 Mg (4 at 3.59, 4 at 3.60 and 4 at 3.72 Å)", "Mg1": "8 Mg at 3.08 Å [cube]", "Mg2": "8 Mg (4 at 2.98 and 4 at 3.19 Å) and 4 La at 3.72 Å [icosahedron]", "Mg3": "10 Mg at 3.08 to 3.56 Å and 3 La at 3.60 Å", "Mg4": "9 Mg (3 at 2.98, 3 at 3.17 and 3 at 3.20 Å) and 3 La at 3.59 Å [icosahedron]", "S": "6 La at 2.94 Å [SLa₆ octahedron]"}, "lowest_mixture_of_other_formulas": [{"formula": "LaMg3", "space_group": "Fm-3m", "share_of_atoms": 0.473, "formation_energy_eV_per_atom": -0.152, "structure_is_from": "the Materials Project"}, {"formula": "La2Mg17", "space_group": "P6_3/mmc", "share_of_atoms": 0.461, "formation_energy_eV_per_atom": -0.093, "structure_is_from": "the Materials Project"}, {"formula": "LaS", "space_group": "Fm-3m", "share_of_atoms": 0.067, "formation_energy_eV_per_atom": -2.435, "structure_is_from": "the Materials Project"}], "energy_above_that_mixture_meV_per_atom": -11}, "structure": {"cell": {"a": 14.593}, "sites": [["La", "24e", 0.2983, 0, 0], ["Mg", "4a", 0, 0, 0], ["Mg", "24d", 0, 0.25, 0.25], ["Mg", "32f", 0.122, 0.122, 0.122], ["Mg", "32f", 0.3274, 0.3274, 0.3274], ["S", "4b", 0.5, 0.5, 0.5]], "relaxed_in": "r²SCAN", "before_relaxation": {"source": "a guess, made by putting other elements into another crystal's structure, and relaxing or resizing it with learned potentials", "space_group": "Fm-3m", "cell": {"a": 14.574}, "sites": [["La", "24e", 0.2969, 0, 0], ["Mg", "4a", 0, 0, 0], ["Mg", "24d", 0, 0.25, 0.25], ["Mg", "32f", 0.1207, 0.1207, 0.1207], ["Mg", "32f", 0.3275, 0.3275, 0.3275], ["S", "4b", 0.5, 0.5, 0.5]]}}, "notes_on_the_results": {"notes": ["The formation energy is relative to double hcp La, hcp Mg and orthorhombic S₈.", "The relaxed crystal is itself among the listed phases, one built by analogy with a form of La₆Mg₂₃Sb.", "No lower state came from starting with parallel or opposed spins. The relaxation ended with a net 0.58 μB in its cell of 30 atoms, which counts as only a trace, so the final run had no spin."]}, "run_times": {"relaxation_and_ground_state": ["The learned potential PET-MAD, first guess at the structure, which DFT may not use (30 atoms): 11 s on 4 vCPUs (AMD EPYC).", "r²SCAN single point, 2 runs (30 atoms): 30 s (4×4×4 k-mesh, light settings) and 38 s (16 k-points, spin-polarised) on 4 vCPUs (Intel Xeon).", "r²SCAN single point, 8 runs: from 9 s (30 atoms, 4×4×4 k-mesh, spin-polarised, light settings) to 34 s (60 atoms, 32 k-points, spin-polarised, light settings) on 16 vCPUs, summing to 3.0 min.", "r²SCAN relaxation (30 atoms, 4×4×4 k-mesh, spin-polarised, 4 steps): 26 s on 16 vCPUs (AMD EPYC).", "r²SCAN single point with band energies (30 atoms, 4×4×4 k-mesh, bands at 32 k-points): 17 s on 16 vCPUs (AMD EPYC).", "Together these used 64 vCPU-minutes."]}}